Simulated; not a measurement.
{"formula": "C8H7NO6", "space_group": "P2_1/m", "property": "band gap", "method": {"name": "HSE06, without phonons or spin–orbit coupling, but for the values that name the coupling", "program": "dft", "known_error": "In our tests on crystals of molecules or rare-gas atoms, HSE06's gap was 2 to 4.6 eV narrower than our G₀W₀'s and 3.8 narrower than one measured band gap, though 0.3 above one edge of absorption."}, "notes": ["Coordinates of k are in the reciprocal axes of the conventional cell."], "values": {"band_gap_eV": 4.23, "gap_type": "indirect", "valence_top_at": "zone-boundary point k = (0.5, 0.5, 0)", "conduction_bottom_at": "zone-boundary point k = (0.5, 0, −0.5)", "least_direct_gap_eV": 4.29, "least_direct_gap_at": "zone-boundary point k = (0.5, 0, −0.5)", "band_gap_with_spin_orbit_eV": 4.23}, "structure": {"cell": {"a": 8.412, "b": 5.686, "c": 8.686, "beta": 101.04}, "sites": [["C", "2e", 0.0133, 0.25, 0.2296], ["C", "2e", 0.2417, 0.25, 0.8328], ["C", "2e", 0.4067, 0.25, 0.7939], ["C", "2e", 0.4288, 0.25, 0.6387], ["C", "2e", 0.5411, 0.25, 0.9134], ["C", "2e", 0.5846, 0.25, 0.6081], ["C", "2e", 0.7153, 0.25, 0.7321], ["C", "2e", 0.8646, 0.25, 0.3099], ["H", "2e", 0.0189, 0.25, 0.4994], ["H", "2e", 0.1307, 0.25, 0.0137], ["H", "2e", 0.3242, 0.25, 0.5435], ["H", "2e", 0.535, 0.25, 0.0362], ["H", "2e", 0.6067, 0.25, 0.4893], ["H", "2e", 0.7909, 0.25, 0.9712], ["H", "2e", 0.8402, 0.25, 0.7181], ["O", "2e", 0.1185, 0.25, 0.7312], ["O", "2e", 0.1478, 0.25, 0.3167], ["O", "2e", 0.2449, 0.25, 0.9836], ["O", "2e", 0.7253, 0.25, 0.2398], ["O", "2e", 0.9008, 0.25, 0.4643], ["O", "2e", 0.981, 0.25, 0.0805], ["N", "2e", 0.6897, 0.25, 0.8795]], "relaxed_in": "r²SCAN+rVV10", "starting_structure": "a measured one from the Crystallography Open Database"}, "ground_state": {"method": "r²SCAN+rVV10", "program": "dft", "energy_above_hull_meV_per_atom": 172, "band_gap_eV": 2.99, "magnetic_order": "none"}, "notes_on_the_results": {"notes": ["Spin–orbit coupling doesn't change the gap in r²SCAN on this structure, and so is taken not to change HSE06's.", "The remaining notes are on the crystal's structure and ground state.", "Its volume ends 7% smaller than in the measured structure from which it began. The calculation leaves out thermal and zero-point expansion."]}, "run_times": {"this_property": ["HSE06 single point with band energies (44 atoms, 24 k-points, bands at 4 k-points): 29 s on 16 vCPUs (AMD EPYC).", "r²SCAN single point (44 atoms, 24 k-points): 15 s on 4 vCPUs (AMD EPYC).", "r²SCAN single point (44 atoms, 120 k-points): 12 s on 16 vCPUs (AMD EPYC).", "r²SCAN single point with band energies, 2 runs (44 atoms, 24 k-points): 9 s (bands at 17 k-points) and 14 s (bands at 48 k-points) on 16 vCPUs (AMD EPYC).", "r²SCAN+SOC single point with band energies (44 atoms, 24 k-points, with a search for the band edges over many further k-points): 18 s on 16 vCPUs (AMD EPYC).", "Together these used 23 vCPU-minutes.", "Of these, the runs added for a study of the band edges with spin–orbit coupling (methods run: r²SCAN, r²SCAN+SOC) used 15 vCPU-minutes.", "A calculation may also rest on runs that weren't added for it."]}}